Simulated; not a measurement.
{"formula": "Ag2ZnO4", "space_group": "I4_1/a", "property": "Seebeck coefficient against doping and temperature", "of": {"carriers": "electrons"}, "method": {"name": "Boltzmann equation at a constant relaxation time, on HSE06's bands with spin–orbit coupling, as our own script fitted them to its levels and r²SCAN's", "program": "The DFT code and BoltzTraP2 26.3.1", "known_error": "In our only tests with gaps over 1 eV in r²SCAN, on three oxides and TiCoSb, whose gaps reach 2.2 eV, it fell short of all 14 measured coefficients, typically by a third."}, "notes": ["BoltzTraP2 interpolated the bands from 206 k-points that symmetry leaves distinct, and misses further points near the edges by about 1 meV.", "Each mass is that of one parabolic band with as many electrons and the same conductivity or Seebeck coefficient.", "The values without an axis are for grains of all orientations side by side.", "While one sign of carrier conducts, the coefficient depends on how the relaxation time changes with energy, and not on its length. The second set of values has scattering in proportion to the density of states, which in doped crystals missed measurements by more, nearly always falling short, and sometimes had the wrong sign.", "Doping only moves the Fermi level in the static crystal's bands, which is crude at 10²¹ per cm³. Phonon drag and polarons are left out, and whether the crystal can be so doped or so heated isn't calculated.", "The remaining notes are on the crystal's structure and ground state.", "The gap of an oxide of Zn, Cd, In or tetravalent Sn in r²SCAN is often half the real one."], "caution": "Some of these results are doubtful; see the notes after them.", "structure": {"origin_choice": 2, "cell": {"a": 5.584, "c": 10.382}, "sites": [["Ag", "8c", 0, 0, 0], ["Zn", "4b", 0, 0.25, 0.625], ["O", "16f", 0.1885, 0.0622, 0.8381]], "relaxed_in": "r²SCAN", "starting_structure": "a guess, made by putting other elements into a structure that a learned potential had relaxed, and scaling its cell"}, "values": {"net_doping_per_cm3": [1e+18, 1e+19, 1e+20, 1e+21], "seebeck_coefficient_microvolt_per_K": {"300 K": [-787, -588, -389, -183], "600 K": [-815, -616, -418, -214], "900 K": [-830, -631, -433, -230]}, "seebeck_coefficient_with_scattering_by_density_of_states_microvolt_per_K": {"300 K": [-797, -598, -400, -196], "600 K": [-825, -627, -428, -224], "900 K": [-836, -638, -439, -236]}, "seebeck_coefficient_by_axis_microvolt_per_K": {"a": {"300 K": [-787, -588, -389, -182], "600 K": [-810, -612, -413, -208], "900 K": [-824, -625, -427, -224]}, "c": {"300 K": [-786, -588, -389, -185], "600 K": [-820, -622, -423, -220], "900 K": [-836, -637, -439, -236]}}, "conductivity_over_relaxation_time_1e18_per_ohm_m_s": {"300 K": [0.0072, 0.072, 0.73, 7.7], "600 K": [0.0076, 0.076, 0.76, 7.6], "900 K": [0.0071, 0.071, 0.71, 6.9]}, "conductivity_over_relaxation_time_by_axis_1e18_per_ohm_m_s": {"a": {"300 K": [0.0057, 0.057, 0.58, 6.2], "600 K": [0.0059, 0.059, 0.59, 5.9], "900 K": [0.0053, 0.053, 0.53, 5.2]}, "c": {"300 K": [0.01, 0.1, 1.0, 11], "600 K": [0.011, 0.11, 1.1, 11], "900 K": [0.011, 0.11, 1.1, 10]}}, "fermi_level_above_the_conduction_band_bottom_eV": {"300 K": [-0.18, -0.12, -0.06, 0.01], "600 K": [-0.39, -0.27, -0.15, -0.02], "900 K": [-0.62, -0.44, -0.26, -0.07]}, "conductivity_mass_in_electron_masses": {"300 K": [3.9, 3.9, 3.9, 3.6], "600 K": [3.7, 3.7, 3.7, 3.7], "900 K": [4.0, 4.0, 4.0, 4.1]}, "seebeck_mass_in_electron_masses": {"300 K": [9.7, 9.7, 9.6, 8.3], "600 K": [6.0, 6.0, 6.0, 5.4], "900 K": [4.5, 4.5, 4.5, 4.1]}, "highest_power_factor_over_relaxation_time_1e10_W_per_m_K2_s": {"300 K": 26, "600 K": 35, "900 K": 37}, "doping_at_that_power_factor_per_cm3": {"300 K": 1e+21, "600 K": 1e+21, "900 K": 1e+21}, "seebeck_coefficient_at_that_power_factor_microvolt_per_K": {"300 K": -183, "600 K": -214, "900 K": -230}, "gap_of_these_bands_eV": 2.18}, "ground_state": {"method": "r²SCAN", "program": "dft", "energy_above_hull_meV_per_atom": 115, "magnetic_order": "none"}, "notes_on_the_results": {"notes": ["The bands are r²SCAN's, corrected by a fit to HSE06's own levels at 48 k-points. Near the edges the fit misses a point that is left out of it by about 8 meV, on average.", "The bands have a gap of 2.18 eV, against a gap of 1.06 eV in r²SCAN with spin–orbit coupling.", "Within 0.3 eV of their bottom, the conduction bands have minima at Γ (one valley).", "The highest power factor is sought among the dopings of 10¹⁷ to 10²¹ per cm³ that give the coefficient the carriers' own sign, and leave the Fermi level within 0.5 eV of the gap. At 300, 600 and 900 K it is still rising at one of those limits."]}, "run_times": {"this_property": ["r²SCAN+SOC single point with band energies, 5 runs (14 atoms, 4×4×4 k-mesh): from 8 s (bands at 6 k-points) to 25 s (bands at 98 k-points) on 16 vCPUs (AMD EPYC), summing to 87 s.", "Gaussian-process model of a hybrid's correction to the bands, 4 runs: 2 s each on 4 vCPUs (AMD EPYC), summing to 8 s.", "HSE06+SOC single point with band energies, 3 runs (14 atoms, 3×3×3 k-mesh, light settings): from 64 s (bands at 12 k-points) to 92 s (bands at 18 k-points) on 16 vCPUs (AMD EPYC), summing to 3.7 min.", "BoltzTraP2, band interpolation and Boltzmann transport (14 atoms, 14 bands, 206 irreducible k-points): 6 s on 4 vCPUs (AMD EPYC).", "BoltzTraP2, band interpolation and search for valleys (14 atoms, 14 bands, 206 irreducible k-points): 3 s on 4 vCPUs (AMD EPYC).", "Together these used 83 vCPU-minutes."]}}